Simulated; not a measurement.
{"formula": "LiCaBiF6", "space_group": "P-31c", "property": "effective masses", "method": {"name": "r²SCAN without spin–orbit coupling or phonons, as the bare bands' conductivity masses, averaged over each edge's carriers at 300 K", "program": "The DFT code and BoltzTraP2 26.3.1", "known_error": "Without spin–orbit coupling, masses in compounds of Tl, Pb, Bi, Po or At can be far off, and in our tests on two lead chalcogenides were about four times the measured ones or more."}, "notes": ["A carrier's mass is the harmonic mean over directions.", "The distance to the next band is the least at one k-point, among the states within 0.1 eV of the edge.", "Spin–orbit coupling on its heavy atoms can change the masses markedly.", "Coordinates of k are in the reciprocal axes of the conventional cell.", "The remaining notes are on the crystal's structure and ground state.", "Without spin–orbit coupling, the gap in r²SCAN of a compound of Pb, Bi or Po can be far wider than the real one, as it is in PbTe and Bi₂Te₃.", "With spin–orbit coupling a gap in r²SCAN is usually too narrow, so it needn't be nearer the real one than the gap without."], "caution": "Some of these results are doubtful; see the notes after them.", "values": {"electron_mass_mₑ": 1.1, "electron_masses_by_direction_mₑ": {"in the ab plane": 1.1, "along c": 1.1}, "electron_density_of_states_mass_mₑ": 1.2, "effective_density_of_conduction_states_at_300_K_per_cm3": 3.2e+19, "conduction_bottom_at": "Γ", "distance_to_the_next_conduction_band_eV": 0.51, "hole_mass_mₑ": 2.2, "hole_masses_by_direction_mₑ": {"in the ab plane": 2.8, "along c": 1.6}, "hole_density_of_states_mass_mₑ": 3.0, "effective_density_of_valence_states_at_300_K_per_cm3": 1.3e+20, "valence_top_at": "Γ", "distance_to_the_next_valence_band_eV": 0.29}, "structure": {"cell": {"a": 5.468, "c": 9.953}, "sites": [["Li", "2c", "1/3", "2/3", 0.25], ["Ca", "2d", "2/3", "1/3", 0.25], ["Bi", "2b", 0, 0, 0], ["F", "12i", 0.0262, 0.3518, 0.1336]], "relaxed_in": "r²SCAN", "starting_structure": "a calculated one from the Alexandria database"}, "ground_state": {"method": "r²SCAN", "program": "dft", "energy_above_hull_meV_per_atom": 79, "magnetic_order": "none"}, "notes_on_the_results": {"notes": ["With spin–orbit coupling the conduction bottom is at a point near k = (0.33, 0.33, 0.33), so the electrons' masses may differ from these."]}, "run_times": {"this_property": ["r²SCAN single point with band energies, 2 runs (18 atoms, 48 k-points): 19 s (bands at 40 k-points) and 26 s (bands at 41 k-points) on 4 vCPUs (Intel Xeon).", "r²SCAN single point with band energies, 3 runs (18 atoms, 48 k-points): from 20 s (bands at 233 k-points) to 39 s (bands at 320 k-points) on 16 vCPUs (Intel Xeon), summing to 83 s.", "BoltzTraP2, band interpolation and Boltzmann transport (18 atoms, 4 bands, 286 irreducible k-points): 6 s on 4 vCPUs (AMD EPYC).", "Together these used 26 vCPU-minutes."]}}